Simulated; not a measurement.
{"formula": "LaAuGa2", "space_group": "Cmcm", "property": "optical response and colour of a metal", "method": {"name": "r²SCAN", "program": "dft", "known_error": "In our tests on 21 metals, its reflectance near 633 nm missed the measured one by 4 percentage points in the median, but by 19 to 28 in copper, TiN and AuAl₂, and in an earlier test by 38 in VN."}, "notes": ["The spectrum is that of independent particles, without local fields or spin–orbit coupling. The free electrons' damping isn't calculated, but taken as 0.1 eV. The transitions between bands are smeared by 0.1 eV, and their lifetimes, which would smooth peaks and dips, are left out.", "A reflectance is a flat surface's at normal incidence, and the colour is that of its mirror reflection in daylight. They and ε are means over polarisations. The film is free-standing and has that mean ε, and the sunlight is AM1.5G. The sphere is far smaller than the wavelength, and a value for a range is a mean over photon energy.", "r²SCAN puts the filled d bands of Au too high, so any transitions from them begin too low, in a true metal by some tenths of an eV. r²SCAN misplaces the f levels of La, so the transitions from or to them are unreliable.", "The lowest plasmon is taken as the first energy at which ε₁ rises through zero with an ε₂ under 2, or under 5 if that zero is sharp. The strongest peak of energy loss can lie far higher. Over 8 eV ε₁ often grazes zero, so the plasmon can be many eV wide, and another zero could have counted. Its energy hasn't been tested against measurement."], "caution": "The crystal's structure or ground state is in some doubt; see the notes after the results.", "values": {"unscreened_plasma_energy_of_free_electrons_eV": 3.3, "least_unscreened_plasma_energy_over_polarisations_eV": 3.05, "polarisation_of_plasmon_and_onset": "along c", "lowest_plasmon_eV": 12.61, "interband_onset_eV": null, "reflectance_percent": {"450 nm": 58, "550 nm": 59, "633 nm": 60, "650 nm": 60}, "permittivity_at_633_nm": {"ε1": 0.59, "ε2": 29}, "interband_ε2": {"0.5 eV": 23, "0.75 eV": 26, "1 eV": 58, "1.25 eV": 39, "1.5 eV": 28, "2 eV": 28, "3 eV": 15, "5 eV": 7.2}, "colour_CIELAB": {"L*": 81, "a*": -1, "b*": 1, "C*": 1}, "sunlight_absorbed_by_an_opaque_piece_percent": 40, "daylight_through_a_10_nm_film_percent": 17, "width_of_hyperbolic_range_eV": 0.0, "absorption_of_a_small_sphere_in_water_um2_per_um3": {"400 to 700 nm": 13, "700 to 1350 nm": 3.8}, "mean_interband_ε2_from_800_to_2500_nm": 36}, "structure": {"cell": {"a": 4.73, "b": 10.566, "c": 6.71}, "sites": [["La", "4c", 0, 0.0999, 0.25], ["Au", "4c", 0, 0.8003, 0.25], ["Ga", "8f", 0, 0.3814, 0.0553]], "relaxed_in": "r²SCAN", "starting_structure": "a calculated one from the Alexandria database"}, "ground_state": {"method": "r²SCAN", "program": "dft", "energy_above_hull_meV_per_atom": 59, "magnetic_order": "none"}, "notes_on_the_results": {"notes": ["The free electrons' plasma energy is 3.30 eV (3.0 along a, 3.3 along b and 3.6 along c). The plasmon is given for light polarised along c, where the crystal conducts best. That polarisation's ε₁ first rises through zero at 0.58 eV, but with an ε₂ of 33 that is too damped to count as a plasmon. The lowest zero that is sharp, or has little loss, is the plasmon at 12.61 eV.", "Up to 8 eV, the mean ε₂ of the transitions between bands has a local peak of 56 at 1.0 eV. For light polarised along c, the ε₂ of the transitions between bands is already over 1 at 0.3 eV, the lowest energy that is looked at, so no onset is given. A clear window, in which it stays under 1 just above the plasmon, is looked for only where the plasmon lies under 5 eV.", "At 633 nm, by axis, ε is 5.8 + 29i along a, 1.3 + 36i along b and −5.4 + 22i along c. Depending on the polarisation, it reflects 57% along a, 62% along b and 60% along c, a contrast of 5 points.", "The absorption of a small sphere of it in water has no strong, clear peak between 0.5 and 5 eV, but rises to 74 μm² per μm³ by 5 eV. The sphere's plasmon needs ε₁ near −3.5 and a small ε₂.", "From 1.03 eV to 2.67 eV, ε₁ is negative for one polarisation and positive for another, and that is the widest of several such stretches. But to count as hyperbolic it has to be larger in size than ε₂ in both, and no such range is 0.05 eV wide. Within that stretch it comes nearest at 1.32 eV, where ε is 9.8 + 28i along a, −4.1 + 36i along b and −11 + 35i along c.", "The remaining notes are on the crystal's structure and ground state.", "Another structure of this formula, one from Alexandria in space group Cmcm too but with its atoms arranged differently, lies 50 meV per atom below the crystal."]}, "run_times": {"this_property": ["r²SCAN single point with independent-particle optics (8 atoms, 384 k-points, 131 bands, k·p interpolation between the k-points): 3.5 min on 4 vCPUs (Intel Xeon)."]}}